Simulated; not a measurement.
{"formula": "SrSbAs", "space_group": "P2_1/m", "property": "electric field gradients and quadrupole couplings", "method": {"name": "r²SCAN+rVV10", "program": "dft", "known_error": "These runs use's own PAW data, which differ from the ground state's."}, "notes": ["The gradients are for atoms at rest. Vzz is the tensor's principal value of largest size. A coupling is the size of eQVzz/h, for the isotope's tabulated quadrupole moment Q (Stone, IAEA, INDC(NDS)-0833, 2021).", "Spin–orbit coupling is left out, which can move the gradients at and beside Sb. In our tests it moved some heavy elements' by next to nothing, and Bi's in Bi₂Se₃ by over half."], "caution": "Some of these results are doubtful; see the notes after them.", "structure": {"cell": {"a": 4.551, "b": 4.472, "c": 8.988, "beta": 92.85}, "sites": [["Sr", "2e", 0.2401, 0.25, 0.3316], ["Sb", "2e", 0.2887, 0.25, 0.9614], ["As", "2e", 0.2621, 0.25, 0.6758]], "relaxed_in": "r²SCAN+rVV10", "starting_structure": "a calculated one from the Alexandria database"}, "values": {"sites": {"Sr": {"Vzz_1e21_V_per_m2": 7.5, "asymmetry": 0.04, "isotope": "87Sr", "quadrupole_coupling_size_MHz": 55.3, "highest_NQR_line_MHz": 9.21}, "Sb": {"Vzz_1e21_V_per_m2": -11.2, "asymmetry": 0.11, "isotope": "121Sb", "quadrupole_coupling_size_MHz": 148, "highest_NQR_line_MHz": 44.1}, "As": {"Vzz_1e21_V_per_m2": 30.3, "asymmetry": 0.01, "Vzz_axis": "along c (towards a neighbouring Sb)", "isotope": "75As", "quadrupole_coupling_size_MHz": 228, "highest_NQR_line_MHz": 114}}}, "ground_state": {"method": "r²SCAN+rVV10", "program": "dft", "energy_above_hull_meV_per_atom": 18, "magnetic_order": "none"}, "notes_on_the_results": {"notes": ["By Löwdin's projections in the DFT code, As's p orbital along the axis of Vzz holds 0.98 electrons, and the two across it 1.48 each on average. These counts move charge from anions to cations, so they compare only between sites with like neighbours, and to about 0.03 electron. In our tests such counts followed large changes of a gradient, but not always those of about 10%.", "At Sr and Sb, a coarser mesh of k-points may change the gradient by up to a quarter, or by 0.04 × 10²¹ V/m² where it is small.", "The remaining notes are on the crystal's structure and ground state.", "The crystal lies 18 meV per atom above another structure of this formula, one from Alexandria in space group P2_1/m too but with its atoms arranged differently."]}, "run_times": {"this_property": ["r²SCAN+rVV10 single point with electric field gradients (6 atoms, 2,352 k-points): 24 s on 16 vCPUs (Intel Xeon).", "r²SCAN+rVV10 single point with electric field gradients on a coarser k-mesh as a check (6 atoms, 1,000 k-points): 85 s on 4 vCPUs (Intel Xeon).", "r²SCAN+rVV10 single point (6 atoms, 216 k-points): 15 s on 4 vCPUs (AMD EPYC).", "Together these used 13 vCPU-minutes."]}}